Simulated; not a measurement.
{"formula": "Ba4Bi3F17", "space_group": "P1", "property": "refractive index and optical absorption", "method": {"name": "r²SCAN with spin–orbit coupling, by independent particles, with the shift that would give HSE06's gap without the coupling, and without excitons, local fields or phonons", "program": "dft", "known_error": "In our tests it missed 15 measured gaps of compounds of Tl, Pb or Bi by 0.4 eV on average, mostly too low, and eight refractive indices were 4% too high."}, "notes": ["Each transition is smeared by 0.1 eV, which limits how well an onset is placed.", "The remaining notes are on the crystal's structure and ground state.", "Without spin–orbit coupling, the gap in r²SCAN of a compound of Pb, Bi or Po can be far wider than the real one, as it is in PbTe and Bi₂Te₃.", "With spin–orbit coupling a gap in r²SCAN is usually too narrow, so it needn't be nearer the real one than the gap without."], "caution": "The crystal's structure or ground state is in some doubt; see the notes after the results.", "structure": {"cell": {"a": 9.43, "b": 9.477, "c": 9.53, "alpha": 72.69, "beta": 72.76, "gamma": 72.93}, "sites": [["Ba", "1a", 0, 0, 0], ["Ba", "1a", 0.0394, 0.6259, 0.791], ["Ba", "1a", 0.1968, 0.9508, 0.3683], ["Ba", "1a", 0.2467, 0.5773, 0.1722], ["Ba", "1a", 0.3677, 0.2018, 0.9396], ["Ba", "1a", 0.4191, 0.8372, 0.7455], ["Ba", "1a", 0.5709, 0.1577, 0.3276], ["Ba", "1a", 0.6165, 0.7824, 0.1115], ["Bi", "1a", 0.1219, 0.2722, 0.5979], ["Bi", "1a", 0.4618, 0.5055, 0.5209], ["Bi", "1a", 0.6911, 0.425, 0.8978], ["Bi", "1a", 0.7808, 0.0663, 0.671], ["Bi", "1a", 0.8422, 0.7349, 0.4421], ["Bi", "1a", 0.9254, 0.3511, 0.2187], ["F", "1a", 0.0396, 0.0467, 0.6725], ["F", "1a", 0.0479, 0.8139, 0.2694], ["F", "1a", 0.0506, 0.5437, 0.5105], ["F", "1a", 0.0977, 0.1521, 0.1317], ["F", "1a", 0.1226, 0.2832, 0.3431], ["F", "1a", 0.1315, 0.4352, 0.0371], ["F", "1a", 0.171, 0.7472, 0.9208], ["F", "1a", 0.2314, 0.1038, 0.7955], ["F", "1a", 0.2624, 0.4039, 0.7012], ["F", "1a", 0.288, 0.7154, 0.6022], ["F", "1a", 0.3127, 0.8894, 0.0546], ["F", "1a", 0.3294, 0.0623, 0.5109], ["F", "1a", 0.3506, 0.3845, 0.413], ["F", "1a", 0.3827, 0.6791, 0.3189], ["F", "1a", 0.4477, 0.0321, 0.1936], ["F", "1a", 0.4831, 0.346, 0.0776], ["F", "1a", 0.5055, 0.4837, 0.7663], ["F", "1a", 0.5211, 0.6265, 0.9786], ["F", "1a", 0.5655, 0.2349, 0.6089], ["F", "1a", 0.573, 0.9713, 0.8394], ["F", "1a", 0.6019, 0.6942, 0.4552], ["F", "1a", 0.6511, 0.4371, 0.3142], ["F", "1a", 0.6645, 0.9348, 0.5453], ["F", "1a", 0.7065, 0.174, 0.8752], ["F", "1a", 0.7568, 0.6334, 0.7144], ["F", "1a", 0.7626, 0.9102, 0.233], ["F", "1a", 0.7983, 0.244, 0.1051], ["F", "1a", 0.8152, 0.535, 0.0157], ["F", "1a", 0.8529, 0.8692, 0.8865], ["F", "1a", 0.8638, 0.3084, 0.5902], ["F", "1a", 0.8667, 0.1338, 0.3947], ["F", "1a", 0.914, 0.5937, 0.2555], ["F", "1a", 0.9549, 0.8435, 0.5646], ["F", "1a", 0.9722, 0.3331, 0.8182]], "relaxed_in": "r²SCAN", "starting_structure": "a calculated one from the Materials Project"}, "values": {"refractive_index_at_long_wavelengths": 1.71, "electronic_permittivity": 2.92, "refractive_index_at_589_nm": 1.73, "birefringence_at_long_wavelengths": 0.006, "birefringence_at_589_nm": 0.006, "abbe_number": 41, "onset_of_direct_absorption_at_1_per_μm_eV": 5.5, "onset_above_band_gap_eV": 0.02, "onset_of_direct_absorption_at_10_per_μm_eV": 5.63, "direct_absorption_at_589_nm_per_μm": 0, "efficiency_of_an_ideal_solar_cell_0.5_μm_thick_by_direct_absorption_percent": 0.0}, "ground_state": {"method": "r²SCAN", "program": "dft", "energy_above_hull_meV_per_atom": 0, "magnetic_order": "none"}, "notes_on_the_results": {"notes": ["Every transition is moved up by 0.92 eV, which without the coupling would make the least direct gap 6.47 eV, as in HSE06. The coupling narrows r²SCAN's least direct gap by 0.97 eV, to 4.58 eV, which the shift makes 5.50 eV. It narrows r²SCAN's band gap by 0.98 eV, and the same change turns the 6.47 eV in HSE06 into 5.48 eV.", "All polarisations reach 1 per μm together, at 5.50 eV.", "Up to 13 eV, the mean ε₂, smoothed by 0.1 eV, has peaks of 3.3 at 5.9 eV, 3.6 at 8.1 eV and 2.4 at 10.0 eV.", "Without the coupling, by the same functional and shift, absorption would reach 1 per μm at 6.50 eV, which is 0.03 eV above its band gap of 6.47 eV; the spread between polarisations would be 0.11 eV; the index at 589 nm would be 1.70; the Abbe number would be 51.4; a film's efficiency would be 0.0%.", "The remaining notes are on the crystal's structure and ground state.", "The ground state's band edges weren't searched for again with spin–orbit coupling, so its gap with that may be too wide."]}, "run_times": {"this_property": ["r²SCAN single point (48 atoms, 12 k-points): 18 s on 16 vCPUs (AMD EPYC).", "HSE06 single point with band energies (48 atoms, 8 k-points, bands at 4 k-points): 75 s on 32 vCPUs (AMD EPYC).", "r²SCAN+SOC single point with band energies (48 atoms, 12 k-points, with a search for the band edges over many further k-points): 2.2 min on 16 vCPUs (AMD EPYC).", "r²SCAN+SOC single point with independent-particle optics (48 atoms, 12 k-points, 96-point k-mesh for the optics, 820 bands): 22 min on 16 vCPUs (AMD EPYC).", "r²SCAN single point with independent-particle optics, 2 runs (48 atoms, 410 bands): 2.5 min (3×3×3 k-mesh, k·p interpolation between the k-points) and 3.4 min (12 k-points, 96-point k-mesh for the optics) on 16 vCPUs (AMD EPYC).", "Together these used 8.9 vCPU-hours."]}}